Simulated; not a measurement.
{"subject": "Diffusion of one Ir adatom on Ni(111) under 1.5% of biaxial compression", "series": ["Adatoms on Ni(111) under 1.5% of biaxial compression, in which the adatom changes", "Ir adatoms on Ni(111), under strain, in which the biaxial strain changes"], "substrate": "The cell has Ni₆₄ and one adatom, in 9.90 × 9.90 Å at 60°, and is 22.0 Å high. It was cut from the fcc crystal (a = 3.554 Å in RPBE), with close-packed rows along x, and its lowest 32 atoms are held. In RPBE the slab's moments of over 0.3 μB are all parallel. The clean slab was relaxed in each semilocal method, also from one random shake, which found nothing lower by over 0.02 eV. No other reconstruction was tried, whatever the real face does.", "method": {"RPBE": "Plane-wave PAW in the DFT code, with a cutoff of 420 eV (the middle of a smooth one), 3 × 3 k-points centred on Γ, Gaussian smearing of 0.15 eV extrapolated to zero, and a dipole correction. Spin is collinear, with a free moment. Each site and saddle is converged to 0.03 eV/Å on DFT's own forces, and each saddle's DFT curvature along its path is negative or nearly zero, unless a doubt says otherwise. Forces had an SCF tolerance of 1e-6 eV an atom, which is looser than the default. Each energy had the default, and the program's search for lower electronic states. In a magnetic slab that search keeps the order of the slab's moments.", "r²SCAN+rVV10": "Converged in the same way at its own lattice constant (-2.5%), with a cutoff of 570 eV. RPBE's points didn't give its barriers, so it had a search of its own, from those paths.", "search": "The learned potential PET-OMat-S v1.0.0, corrected to this case's 16 RPBE points, proposed the structures. From 6 unlike places it found 3 sites and traced 2 paths between sites, and 6 exchanges with one surface atom, of which DFT followed the lowest if it came within about 0.6 eV of the hops. Every energy here is DFT's, but which sites a saddle joins, and the stability of each point in other directions, rest on that corrected potential. An exchange that DFT didn't follow can still end far below the adatom's lowest site.", "left_out": "The energies have no zero-point or thermal part, and no spin–orbit coupling. The cell is neutral, and the surface has no defects but those named."}, "known_errors": ["No measurement on a strained, capped, alloyed or partly covered metal was compared. Against 87 measured barriers on flat faces, mostly of metals, r²SCAN+rVV10's median error is 26% (0.08 eV), more often too high than too low, which misses our mark of 20%. Between cases that share an adatom or a substrate and differ by over 0.1 eV, it has the right order in 169 of 186 pairs, with a mean error of 47% of the mean difference. The measurements have errors too, and those of different laboratories sometimes differ severalfold. On the 67 that all three have, the median errors are 25% in r²SCAN+rVV10, 26% in PBEsol and 19% in RPBE.", "Against 26 measured adsorption energies of metal atoms, nearly all on metals, r²SCAN+rVV10's median error is 26% (0.53 eV; always guessing the measured median gives 15%), and it binds too strongly in 21. That misses our mark of 10%.", "A harder search from other starts, begun on another potential, was made for 24 random cases of this sort. It changed none of 31 barriers by over 0.03 eV, and 2 more had a value in only one of the searches. Rearranged structures are only met by chance, and it met one over 0.1 eV below the usual search's lowest in 1 of those cases. In one its lowest site was 1.6 eV (20%) higher.", "In 15 random cases on flat metals, two more layers with a finer k-mesh and more vacuum changed barriers by a mean of 0.01 eV (2% of their mean size) and at most 0.03 eV, and adsorption energies by a mean of 0.04 eV (1% or less of their mean size) and at most 0.14 eV. In 1 case the larger cell gave no barrier. In one more the two cells' lowest sites were unlike structures, 2.8 eV apart.", "In 11 random cases on flat metals, a wider cell changed barriers by a mean of 0.01 eV (3% of their mean size) and at most 0.07 eV, and adsorption energies by a mean of 0.04 eV (1% of their mean size) and at most 0.11 eV. In one more the two cells' lowest sites were unlike structures, 1.1 eV apart."], "meanings": "An adsorption energy is from the clean slab and the free atom, and is negative where the atom binds. A barrier for hopping is the highest saddle on the lowest route that was found from the adatom's lowest site to a copy of it, less that site's energy. A structure counts as rearranged, and not as a site, if an atom of the slab has left its place, or if the adatom lies over 2 Å below where it would touch the slab from above (by covalent radii).", "energies_eV": {"barrier for hopping, in the easiest direction": {"RPBE": 0.034, "r²SCAN+rVV10": 0.05}, "adsorption energy": {"RPBE": -4.446, "r²SCAN+rVV10": -5.138}}, "rates_per_second": {"about": "At 25, 100, 250 and 400 °C, for crossing one copy of that saddle from the site that its barrier counts from, by transition-state theory with no tunnelling or recrossing. The prefactors haven't been checked against measurements, and an error of 0.1 eV in a barrier changes a rate 49-fold at 25 °C and 5.6-fold at 400 °C.", "hopping, in the easiest direction": {"prefactor": "6.2e12, 7.8e12, 1.1e13, 1.4e13 (assumed to be kT/h, so these rates may be tenfold off or more)", "RPBE": "1.7e12, 2.7e12, 5.1e12, 7.8e12", "r²SCAN+rVV10": "8.9e11, 1.6e12, 3.6e12, 5.9e12"}}, "routes_in_RPBE": {"barrier for hopping, in the easiest direction": "Routes of this height span the whole plane. On the corrected potential one of them has 4 moves, of 0.7, 0.7, 0.7 and 0.7 Å, and advances by (-2.5, 0.0) Å."}, "sites_and_saddles_in_RPBE": {"lowest site": {"place": "an fcc hollow (above no atom of the second layer)", "nearest_neighbours_A": "3 Ni at 2.34", "height_over_the_clean_slab's_outermost_atom_A": 1.86, "most_displaced_atom_of_the_slab": "Ni, by 0.09 Å", "adatom's_Bader_charge_e": -0.29, "adatom's_Hirshfeld_moment_muB_along_the_top_layer's": 1.55, "change_in_the_work_function_eV": -0.34, "atoms_around_the_adatom_A": "Ir 0.00 0.00 0.00; Ni -1.30 -0.75 -1.80; Ni 1.30 -0.75 -1.80; Ni 0.00 1.50 -1.80; Ni 0.00 -2.87 -1.83; Ni -2.49 1.44 -1.83; Ni 2.49 1.44 -1.83; Ni 0.00 -1.42 -3.90; Ni -1.23 0.71 -3.89; Ni 1.23 0.71 -3.89"}, "saddle of the hop": {"energy_over_the_lowest_site_eV": 0.034, "place": "0.2 Å from a bridge", "nearest_neighbours_A": "2 Ni at 2.31, 1 Ni at 2.49", "height_over_the_clean_slab's_outermost_atom_A": 1.82, "most_displaced_atom_of_the_slab": "Ni, by 0.19 Å", "adatom's_Bader_charge_e": -0.31, "adatom's_Hirshfeld_moment_muB_along_the_top_layer's": 1.52, "change_in_the_work_function_eV": -0.32, "adatom's_rough_share_of_the_motion_along_the_path": 0.81, "atoms_around_the_adatom_A": "Ir 0.00 0.00 0.00; Ni -1.36 -0.22 -1.86; Ni 1.36 -0.22 -1.86; Ni 0.00 1.88 -1.63; Ni 0.00 -2.29 -1.67; Ni -2.50 1.95 -1.81; Ni 2.50 1.95 -1.81; Ni -2.50 -2.38 -1.83; Ni 2.50 -2.38 -1.83; Ni 0.00 -0.94 -3.87; Ni -3.75 -0.22 -1.84; Ni 3.75 -0.22 -1.84"}, "other site 1": {"energy_over_the_lowest_site_eV": 0.005, "place": "an hcp hollow (above an atom of the second layer)", "nearest_neighbours_A": "2 Ni at 2.34, 1 Ni at 2.35", "height_over_the_clean_slab's_outermost_atom_A": 1.84, "most_displaced_atom_of_the_slab": "Ni, by 0.09 Å", "adatom's_Bader_charge_e": -0.29, "adatom's_Hirshfeld_moment_muB_along_the_top_layer's": 1.59, "change_in_the_work_function_eV": -0.34, "atoms_around_the_adatom_A": "Ir 0.00 0.00 0.00; Ni 0.00 -1.51 -1.80; Ni -1.30 0.76 -1.80; Ni 1.31 0.76 -1.80; Ni -2.49 -1.43 -1.81; Ni 2.49 -1.43 -1.81; Ni 0.00 2.87 -1.81; Ni 0.00 0.00 -3.89"}}, "in_the_other_searches": {"r²SCAN+rVV10": {"lowest site": {"place": "an fcc hollow (above no atom of the second layer)", "nearest_neighbours_A": "3 Ni at 2.30", "size_of_the_adatom's_moment_muB": 1.7}, "saddle of the easiest hop": {"place": "a bridge", "nearest_neighbours_A": "2 Ni at 2.27, 1 Ni at 2.50, 1 Ni at 2.71", "size_of_the_adatom's_moment_muB": 1.72}}}, "clean_surface": {"work_function_eV": {"RPBE": 4.92, "r²SCAN+rVV10": 5.04}, "top_layer's_d_band_centre_from_the_Fermi_level_eV": {"RPBE": {"Ni": -1.44}}, "largest_Hirshfeld_moment_of_an_atom_muB": {"RPBE": 0.69, "r²SCAN+rVV10": 0.82}}, "free_atom": {"moment_muB": {"RPBE": 3.0, "r²SCAN+rVV10": 3.0}}, "run_times": ["r²SCAN+rVV10 relaxation of a bulk metal in the DFT code (1 atoms): 9 s on 8 vCPUs (AMD EPYC).", "r²SCAN+rVV10 relaxation of a clean slab (64 atoms): 309 s on 16 vCPUs (AMD EPYC).", "RPBE relaxation of a bulk metal in the DFT code (1 atoms): 8 s on 8 vCPUs (AMD EPYC).", "RPBE relaxation of a clean slab, 2 runs (64 atoms): 27 to 422 s each on 16 vCPUs (AMD EPYC, AMD EPYC 9755).", "search for sites and paths on the learned potential PET-OMat-S v1.0.0 (65 atoms): 136 s on 8 vCPUs (Intel Xeon).", "RPBE single points that steer the search in the DFT code, 3 runs (65 atoms): 13 to 16 s each on one H100.", "search for sites and paths on the learned potential PET-OMat-S v1.0.0, corrected to the DFT points so far, 5 runs (65 atoms): 78 to 216 s each on 8 vCPUs (AMD EPYC, Intel Xeon).", "RPBE points that settle a minimum, and its search for lower states, in the DFT code, 3 runs (65 atoms): 31 to 57 s each on one H100.", "RPBE points that settle a saddle, and its search for lower states, in the DFT code, 2 runs (65 atoms): 33 to 37 s each on one H100.", "RPBE single point of a clean slab, with the search for lower states, in the DFT code (64 atoms): 263 s on 16 vCPUs (Intel Xeon).", "RPBE states of a free atom in the DFT code (1 atoms): 49 s on 8 vCPUs (AMD EPYC).", "RPBE single points for the adatom's vibrations in the DFT code, 2 runs (65 atoms): 25 to 26 s each on one H100.", "r²SCAN+rVV10 single point of a clean slab, with the search for lower states, in the DFT code (64 atoms): 27 s on one H100.", "r²SCAN+rVV10 states of a free atom in the DFT code (1 atoms): 242 s on 8 vCPUs (AMD EPYC).", "r²SCAN+rVV10 points that settle a minimum, and its search for lower states, in the DFT code, 3 runs (65 atoms): 40 to 60 s each on one H100.", "r²SCAN+rVV10 points that settle a saddle, and its search for lower states, in the DFT code, 2 runs (65 atoms): 47 to 97 s each on one H100."]}